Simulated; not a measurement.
{"formula": "Pd2Hg5", "space_group": "P4/mbm", "property": "plasma frequency and Fermi velocity", "method": {"name": "r²SCAN", "program": "The DFT code and BoltzTraP2 26.3.1", "known_error": "In our tests on 28 metals, its plasma frequencies missed the measured ones by 13% in the median and were mostly too high, most of all in the magnets Fe and FeSn, at 1.7 and 2.6 times the measured."}, "notes": ["BoltzTraP2 interpolated the bands from 1296 irreducible k-points. The sums over the Fermi surface are at 300 K, without spin–orbit coupling. The plasma frequency is Drude's, unscreened. All electrons are taken to have one mean free path λ, which isn't calculated. Correlations that make electrons heavier are left out."], "values": {"plasma_frequency_eV": 5.29, "rms_fermi_velocity_1e5_m_per_s": 7.04, "resistivity_times_mean_free_path_1e-16_ohm_m2": 13.8, "lowest_plasma_frequency_eV": 5.28, "highest_plasma_frequency_eV": 5.29, "resistivity_times_mean_free_path_along_best_axis_1e-16_ohm_m2": 12.2, "resistivity_times_mean_free_path_along_worst_axis_1e-16_ohm_m2": 14.8}, "structure": {"cell": {"a": 9.772, "c": 2.971}, "sites": [["Pd", "4g", 0.1801, 0.6801, 0], ["Hg", "2c", 0, 0.5, 0.5], ["Hg", "8j", 0.0641, 0.2041, 0.5]], "relaxed_in": "r²SCAN", "starting_structure": "a calculated one from the Materials Project"}, "ground_state": {"method": "r²SCAN", "program": "dft", "energy_above_hull_meV_per_atom": 55, "magnetic_order": "none"}, "notes_on_the_results": {"notes": ["The plasma frequency is 5.29 eV in the ab plane and 5.28 along c, with a root mean square of 5.29. On their own k-mesh, these sums have 0.44 states per eV and atom at the Fermi level.", "The resistivity times λ is 14.8 × 10⁻¹⁶ Ω m² in the ab plane and 12.2 along c, with a harmonic mean of 13.8."]}, "run_times": {"this_property": ["r²SCAN single point with band energies, 10 runs (14 atoms, 144 k-points): from 11 s (bands at 42 k-points) to 46 s (bands at 320 k-points) on 16 vCPUs, summing to 5.2 min.", "BoltzTraP2, band interpolation and Boltzmann transport, 5 runs (14 atoms, 10 bands): from 7 s (42 irreducible k-points) to 17 s (1,296 irreducible k-points) on 4 vCPUs (Intel Xeon), summing to 52 s.", "Together these used 87 vCPU-minutes."]}}